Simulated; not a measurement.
{"formula": "RbAg3S2", "space_group": "C2/m", "property": "point defect", "of": {"defect": "Cd on Ag's site", "site": ["Ag", "4i", 0.4025, 0, 0.3493]}, "method": {"name": "HSE06 supercell at one k-point, with the atoms held where r²SCAN left them after a search in PBEsol, and corrected for its size", "program": "VASP 6.6.1, with our DFT code for the band gap and the permittivities, and pydefect 0.10.1 for the correction"}, "notes": ["Only the nearest neighbours are listed, so longer bonds may be left out.", "A shallow level's depth isn't the hybrid's own, since the model takes its mass and permittivity from the study in r²SCAN.", "The remaining notes are on the crystal's structure and ground state.", "r²SCAN puts Cu's and Ag's filled d levels too high, so such a compound's gap is typically 0.6 to 1.1 eV too narrow, and can close."], "caution": "Some of these results are doubtful; see the notes after them.", "structure": {"cell": {"a": 16.073, "b": 4.298, "c": 8.858, "beta": 114.34}, "sites": [["Rb", "4i", 0.1329, 0, 0.0414], ["Ag", "4i", 0.0604, 0, 0.4054], ["Ag", "4i", 0.3111, 0, 0.5865], ["Ag", "4i", 0.4025, 0, 0.3493], ["S", "4i", 0.1967, 0, 0.704], ["S", "4i", 0.4805, 0, 0.773]], "relaxed_in": "r²SCAN", "starting_structure": "a calculated one from the Materials Project"}, "values": {"host_band_gap_eV": 1.15, "stable_charges": [1, 0], "transition_levels": [{"charges": "+1/0", "above_valence_band_eV": 1.12, "below_conduction_band_eV": 0.02, "kind": "shallow donor"}]}, "ground_state": {"method": "r²SCAN", "program": "our DFT code", "energy_above_hull_meV_per_atom": 9, "magnetic_order": "none"}, "notes_on_the_results": {"notes": ["Charges from +1 to −1 were calculated, in a supercell of 48 atoms whose images lie 9.8 Å apart. There, at one mean-value k-point, away from Γ, VASP relaxed 13 defect structures with PBEsol, and then, with r²SCAN, the best at each charge that the defect held. A relaxation stops, often at its first step in the second functional, once it is predicted to gain under 4 meV more in the first or 8 meV in the second, and that gain is counted. One that runs out of steps may have up to 50 meV left. The size correction (after Kumagai and Oba) uses a static permittivity of 10.2 to 16.2 by axis. Of three sites it is on the one that is lowest at a charge of +1, by 0.14 and 0.16 eV in PBEsol. Its other charges were started only there, and on another site its levels may differ.", "VASP then ran HSE06 on two of the defect's structures and on the perfect cell, with the atoms held. Those are the states that were stable in r²SCAN or might become so, and the hybrid hasn't tested any other charge. The valence-band top is the perfect cell's highest level, moved by r²SCAN's step from its k-point to the true top, and the gap of 1.1 eV is HSE06's by our DFT code.", "As the Fermi level rises through the gap, the defect's charge goes from +1 to 0. (+1/0) is shallow: no deeper state of its electron was found, and a hydrogen-like model with a calculated band mass of 0.26 free-electron masses binds it by roughly 0.021 eV. No negative state was found to be stable in the gap.", "Counting from the valence-band top, the study from r²SCAN's energies, in the same gap, has (+1/0) shallow, about 0.021 eV from the conduction-band bottom by a hydrogen-like model.", "At a charge of +1, it has 4 S at 2.51 to 2.89 Å and 3 Ag at 2.97 to 3.13 Å, where Ag had 3 S at 2.53 to 2.60 Å and 3 Ag at 2.94 to 3.02 Å.", "In HSE06 some of the charge is in a band at a charge of 0, so that state is left out.", "At a charge of −1 the extra electrons spread widely from each of the search's usual starting structures that settled in PBEsol, whose conduction band lies too low. So four distorted starting structures were relaxed again at a k-point where that band lies 0.61 eV higher. The lowest structure that kept those electrons localised was relaxed in r²SCAN at the usual k-point, and kept them there too.", "These further numbers aren't settled. A state at a charge of 0 isn't counted, since some of the charge is in a band. If it is counted, then by HSE06's own states, at +1 and 0, (+1/0) lies 0.40 eV inside the conduction band. The energy of so spread an electron depends on the cell. At its one k-point, the perfect crystal's lowest empty level lies 0.63 eV above the conduction-band bottom, and the electron gains up to 0.12 eV by exchange with itself.", "The remaining notes are on the crystal's structure and ground state.", "Another structure of this formula, one from OQMD in space group P-3m1, lies 6 meV per atom below the crystal."], "on_the_method": {"known_error": "Twenty donors' levels were 0.13 eV from measured ones on average, but the eight deeper than 0.1 eV were 0.3 off and the worst 1.2."}}, "run_times": {"this_property": ["Our DFT code, r²SCAN single point (12 atoms, 36 k-points): 8 s on 4 vCPUs (AMD EPYC).", "Our DFT code, HSE06 single point with band energies (12 atoms, 60 k-points, bands at 3 k-points): 2.3 min on 16 vCPUs (AMD EPYC).", "Our DFT code, r²SCAN single point with band energies (12 atoms, 80 k-points, bands at 4 k-points): 14 s on 4 vCPUs (AMD EPYC).", "Our DFT code, r²SCAN DFPT Γ-point phonons, permittivity and Born charges with their ground state (12 atoms, 144 k-points, 576-point k-mesh for the density and further k-points of its own for the field's response): 3.9 min on 16 vCPUs (AMD EPYC).", "pydefect, finite-size charge corrections, 14 runs: 2 to 3 s each on 4 vCPUs, summing to 30 s.", "Its runs, timed or not, include those on the perfect crystal, and the semilocal search for the defect's structures."]}}